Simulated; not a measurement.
{"formula": "VAs", "space_group": "Cmcm", "property": "phonon-limited electrical resistivity", "method": {"name": "An attempt at harmonic phonons and their coupling to the electrons by linear response in r²SCAN, without spin–orbit coupling, and then at the Boltzmann equation, whose result our own script scales to the converged plasma energy", "program": "dft", "known_error": "In our tests it gave 0.35 to 1.6 times the measured resistivities of 37 compounds, and typically 0.85 times."}, "notes": ["Spin fluctuations are left out, and if they are strong here they would add to the resistivity.", "The remaining notes are on the crystal's structure and ground state.", "A non-collinear magnetic order, of which none was calculated, may be lower.", "r²SCAN can give a metal moments that are too large, or that the real one lacks, and can choose the wrong order.", "r²SCAN's large moments on V made several metals' volumes over 5% too large in our tests."], "caution": "Some of these results are doubtful; see the notes after them.", "structure": {"cell": {"a": 3.453, "b": 6.127, "c": 6.186}, "sites": [["V", "4a", 0, 0, 0], ["As", "4c", 0, 0.3328, 0.25]], "relaxed_in": "r²SCAN", "starting_structure": "a calculated one from the Materials Project"}, "values": {"resistivity_300K_microohm_cm": null}, "ground_state": {"method": "r²SCAN", "program": "dft", "energy_above_hull_meV_per_atom": 0, "magnetic_order": "antiferromagnetic"}, "notes_on_the_results": {"notes": ["No value is given. The ground state has moments, which a run in PBEsol didn't keep, and this calculation is of the crystal without them.", "The run's numbers follow all the same. They may be far off.", "The DFT code relaxed the crystal again in r²SCAN, where its volume is 7.7% smaller, its cell's proportions change by 12% and its space group becomes P6_3/mmc. Linear response gave its harmonic phonons and their coupling to the electrons, on a mesh that stands for a supercell 13 Å wide. The electrons' smearing of 0.4 eV, with which the phonons were calculated, can hide a weak charge-density wave. For the sums over the Fermi surface, the phonons and their coupling were interpolated onto a much denser mesh.", "By the Boltzmann equation, phonons give a perfect crystal 37.1 μΩ cm at 300 K, as the inverse of its mean conductivity. It is 43.2 in the plane of a and b, and 28.9 along c.", "Carriers, in r²SCAN: a plasma energy of 2.77 eV, 0.70 states per eV per atom at the Fermi level, and a root mean square speed of 0.25 × 10⁶ m/s. The plasma energy is a root mean square over directions. It is 2.67 in the plane of a and b, and 2.98 along c.", "Scattering: λ = 0.24, and λ_tr = 0.28 with each collision counted by how much it turns the current. Half of λ_tr comes from phonons under 26.3 meV. The lifetime, by Drude's formula, is 17.1 fs.", "In μΩ cm, the resistivity is 1207 λ_tr over the square of the plasma energy in eV, times 0.92 for how fully 300 K excites the phonons, and times 0.92 for the rest: the current favours the states that scatter least, and the bands change within kT of the Fermi level. With only the temperature and the phonons' excitation changed, as in Ziman's formula, it rises by 0.386% per K at 300 K, and falls to 4.1 μΩ cm at 77 K, where that formula errs high. Half of the resistivity at 77 K comes from phonons under 17.5 meV.", "The mean free path, weighted by the current, is 4.77 nm. A square wire 8 nm wide along c, the best of three directions at right angles, would have 42.8 μΩ cm, if its walls scatter every electron diffusely. Wires in other directions may differ: in our two tests on cubic metals, they gave up to 7% more in NiAl, and about twice as much in ReO₃.", "By Drude's formula, the resistivity is scaled from the plasma energy on the Fermi surface's mesh to the converged one. The mean free path isn't scaled, and its change with the mesh isn't given. With an eighth of the points on the mesh for the Fermi surface, the resistivity comes out 1% lower, and changes by up to 6% along single directions, and the wire's differs by 3%. That is usually mostly the coarser mesh's own error, and no error bar. The density of states on the mesh for the Fermi surface is 5% below the converged one, so λ is probably about as much too low. The figure that is given for the states at the Fermi level is the converged one, and not the mesh's. The phonons' own mesh wasn't refined.", "The remaining notes are on the crystal's structure and ground state.", "The crystal's relaxation moved far from the starting structure.", "The crystal's relaxation began in space group Pnma with 8 atoms in the primitive cell, and ended within 0.03 Å of the higher symmetry of space group Cmcm."]}, "run_times": {"this_property": ["r²SCAN single point (4 atoms, 144 k-points): 5 s on 4 vCPUs (AMD EPYC).", "r²SCAN relaxation, 2 runs (4 atoms): 13 s (720 k-points, 5 steps) and 14 s (576 k-points, 6 steps) on 4 vCPUs (AMD EPYC).", "r²SCAN relaxation (4 atoms, 3,600 k-points, 5 steps): 16 s on 16 vCPUs (AMD EPYC).", "r²SCAN DFPT electron–phonon coupling with its ground state, Boltzmann resistivity and Eliashberg equations (4 atoms, 864 k-points, 32-point q-mesh, 10,976-point fine k- and q-mesh): 24 min on 16 vCPUs (AMD EPYC).", "Together these used 6.6 vCPU-hours."]}}